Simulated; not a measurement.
{"formula": "BiSnS2Cl", "space_group": "C2/m", "property": "electric field gradients and quadrupole couplings", "method": {"name": "r²SCAN+rVV10", "program": "dft", "known_error": "In our tests on 74 crystals, 83 quadrupole couplings of various elements lay typically 10% from the measured ones, and within 25% four times in five, though small ones can be far off."}, "notes": ["The gradients are for atoms at rest. Vzz is the tensor's principal value of largest size. A coupling is the size of eQVzz/h, for the isotope's tabulated quadrupole moment Q (Stone, IAEA, INDC(NDS)-0833, 2021, and for Bi arXiv:2503.19488). A site's number counts its element's sites in the structure's order. The gradients are calculated with harder PAW data than usual, which can change the gradients at elements other than Bi by about a tenth.", "Spin–orbit coupling is left out, which can move the gradients at and beside Bi and Sn. In our tests it moved some heavy elements' by next to nothing, and Bi's in Bi₂Se₃ by over half.", "The remaining notes are on the crystal's structure and ground state.", "The ground state's two gaps alone don't show whether spin–orbit coupling has inverted the bands.", "Without spin–orbit coupling, the gap in r²SCAN+rVV10 of a compound of Pb, Bi or Po can be far wider than the real one, as it is in PbTe and Bi₂Te₃.", "With spin–orbit coupling a gap in r²SCAN+rVV10 is usually too narrow, unless the bands are inverted, so it needn't be nearer the real one than the gap without."], "structure": {"cell": {"a": 13.315, "b": 4.006, "c": 9.966, "beta": 92.55}, "sites": [["Bi", "4i", 0.2712, 0, 0.3085], ["Sn", "2a", 0, 0, 0], ["Sn", "2c", 0, 0, 0.5], ["S", "4i", 0.1009, 0, 0.7541], ["S", "4i", 0.3539, 0, 0.5559], ["Cl", "4i", 0.3616, 0, 0.9092]], "relaxed_in": "r²SCAN+rVV10", "starting_structure": "a calculated one, made by putting other elements into a structure from the Materials Project or the Crystallography Open Database and relaxing it with the learned potential PET-OMat"}, "values": {"sites": {"Bi": {"Vzz_1e21_V_per_m2": -15.8, "asymmetry": 0.28, "Vzz_axis": "at 32° to its shortest bond (to S)", "isotope": "209Bi", "quadrupole_coupling_size_MHz": 162, "highest_NQR_line_MHz": 26.8}, "Sn1": {"Vzz_1e21_V_per_m2": -7.82, "asymmetry": 0.05}, "Sn2": {"Vzz_1e21_V_per_m2": -5.41, "asymmetry": 0.19}, "S1": {"Vzz_1e21_V_per_m2": -6.42, "asymmetry": 0.01, "isotope": "33S", "quadrupole_coupling_size_MHz": 10.8, "highest_NQR_line_MHz": 5.38}, "S2": {"Vzz_1e21_V_per_m2": 3.94, "asymmetry": 0.24, "isotope": "33S", "quadrupole_coupling_size_MHz": 6.61, "highest_NQR_line_MHz": 3.33}, "Cl": {"Vzz_1e21_V_per_m2": -7.5, "asymmetry": 0.18, "isotope": "35Cl", "quadrupole_coupling_size_MHz": 14.8, "highest_NQR_line_MHz": 7.44}}}, "ground_state": {"method": "r²SCAN+rVV10", "program": "dft", "energy_above_hull_meV_per_atom": 58, "magnetic_order": "none"}, "notes_on_the_results": {"notes": ["By Löwdin's projections, Bi's p orbital along the axis of Vzz holds 0.75 electrons, and the two across it 0.71 each on average. These counts move charge from anions to cations, so they compare only between sites with like neighbours, and to about 0.03 electron. In our tests an imbalance of under 0.2 electron followed the gradient poorly."]}, "run_times": {"this_property": ["r²SCAN+rVV10 single point with electric field gradients (10 atoms, 162 k-points, 800 eV cutoff): 17 s on 16 vCPUs (Intel Xeon).", "r²SCAN+rVV10 single point (10 atoms, 162 k-points): 13 s on 16 vCPUs (Intel Xeon).", "Together these used 8.0 vCPU-minutes."]}}